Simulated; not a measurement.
{"formula": "CaLa2Te4", "space_group": "I-42d", "property": "dielectric response", "method": {"name": "r²SCAN perturbation theory for the field, and r²SCAN+rVV10 finite displacements for the vibrations, at 0 K", "program": "dft", "known_error": "In our tests against measurements, in r²SCAN, electronic permittivities of main-group and closed-shell compounds were typically 4% too high (65 crystals), and static ones from 20 to 40 were 16% off (20, mostly measured at room temperature)."}, "notes": ["The indices and the reflectance, at normal incidence, hold well below the gap and above the vibrations, and the polarisability is by Clausius and Mossotti's relation. A single permittivity is a mean over directions, and the single index and the reflectance follow from the mean electronic permittivity. The principal indices are listed lowest first, and the birefringence is their spread.", "Tensors have x along a and y in the plane of a and b, and a Born tensor is that of the atom at its site's listed position, with a row for each direction of the field.", "The listed frequencies are harmonic, at Γ and transverse, with each degenerate set given once. Stability away from Γ wasn't calculated.", "The static permittivity is for a cell that keeps its shape, so it leaves out any part from a piezoelectric strain.", "The values leave out spin–orbit coupling.", "The remaining notes are on the crystal's structure and ground state.", "The gap in r²SCAN+rVV10 is typically 20 to 30% too narrow, by our tests.", "With spin–orbit coupling a gap in r²SCAN+rVV10 is usually too narrow, so it needn't be nearer the real one than the gap without."], "values": {"static_permittivity": 21.4, "electronic_permittivity": 9.63, "ionic_permittivity": 11.7, "refractive_index": 3.1, "principal_refractive_indices": [3.097, 3.097, 3.117], "birefringence": 0.02, "reflectance_below_the_gap": 0.263, "electronic_polarisability_Å3_per_formula_unit": 39.7, "static_permittivity_tensor": [[19.7, 0, 0], [0, 19.7, 0], [0, 0, 24.6]], "electronic_permittivity_tensor": [[9.59, 0, 0], [0, 9.59, 0], [0, 0, 9.72]], "born_charges_e": [{"site": "Ca", "mean": 2.71, "tensor": [[2.57, 0.07, 0], [-0.07, 2.57, 0], [0, 0, 3.0]]}, {"site": "La", "mean": 4.14, "tensor": [[4.06, 0, 0], [0, 4.4, -0.2], [0, -0.13, 3.96]]}, {"site": "Te", "mean": -2.75, "tensor": [[-3.09, 0.14, 0.28], [0.16, -2.42, -0.18], [0.44, -0.04, -2.73]]}], "infrared_active_frequencies_cm-1": [63, 66, 67, 78, 79, 87, 103, 105, 113, 116, 125, 133, 139, 163, 169], "permittivity_that_each_adds": [0.04, 0.15, 0.45, 0.01, 0.7, 1.51, 2.97, 1.72, 0.6, 0.02, 1.41, 0.79, 0.25, 0.85, 0.26], "other_optical_frequencies_cm-1": [61, 68, 68, 78, 83, 88, 100, 112, 119, 120, 122, 124, 132, 135], "highest_polar_longitudinal_frequency_cm-1": 190}, "structure": {"cell": {"a": 9.598, "c": 9.735}, "sites": [["Ca", "4a", 0, 0, 0], ["La", "8d", 0.3739, 0.25, 0.125], ["Te", "16e", 0.0738, 0.1798, 0.3021]], "relaxed_in": "r²SCAN+rVV10", "starting_structure": "a calculated one from the Materials Project"}, "ground_state": {"method": "r²SCAN+rVV10", "program": "dft", "energy_above_hull_meV_per_atom": 19, "magnetic_order": "none"}, "notes_on_the_results": {"notes": ["Of the 11.7 that the ions add to the mean permittivity, 2.97 comes from the vibration at 103 cm⁻¹ (kinetic energy 46% Te, 43% Ca and 11% La), 1.72 from that at 105 cm⁻¹ (74% Te and 26% La) and 1.51 from that at 87 cm⁻¹ (53% La and 44% Te). The lowest vibration that adds 0.1 or more is at 66 cm⁻¹ (77% Te and 18% La), and adds 0.15. The polar vibrations' mean frequency, weighted by what each adds and taken over inverse squares, is 102 cm⁻¹.", "The lowest optical vibration's kinetic energy is 67% Te and 33% La, and the highest one's 88% Ca."]}, "run_times": {"this_property": ["r²SCAN+rVV10 finite-difference Γ-point phonons with their ground state (14 atoms, 32 k-points): 75 s on 16 vCPUs (AMD EPYC).", "r²SCAN DFPT permittivity and Born charges with their ground state (14 atoms, 32 k-points, further k-points of its own for the field's response): 73 s on 4 vCPUs (Intel Xeon Platinum 8488C).", "Together these used 25 vCPU-minutes."]}}